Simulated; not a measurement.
{"formula": "WTeSe", "space_group": "P-3m1", "property": "lattice thermal conductivity", "of": {"temperature_K": 300}, "method": {"name": "the phonons' Boltzmann equation with three-phonon, four-phonon and isotope scattering, and wave-like tunnelling between branches, on forces from r²SCAN+rVV10", "program": "The DFT code, phono3py 4.13 and FourPhonon 1.3, with our own scripts for the force constants", "known_error": "In our test of r²SCAN+rVV10 near 300 K on 14 crystals of layers or chains, and none of molecules, it was typically a factor of 1.4 from the measured value, and mostly too high."}, "notes": ["Te and Se are ordered here on sites with like surroundings, over which a real sample may mix them at random. The conductivity is the ordered model's. Scattering by disorder is left out, so the disordered alloy's may be several times lower, above all where it mixes unlike masses.", "The conductivity is a mean over directions, for the perfect lattice as it is at 0 K, whether or not that survives to this temperature.", "The force constants were fitted to the forces in 90 randomly displaced supercells, with Born charges found by perturbation theory with r²SCAN.", "Across weak bonds the value is the least sure: in three layered crystals, other random supercells moved it by 11 to 24%, and the ratio of the best direction to the worst by up to 37%.", "The strongest bonds set the cubic forces' share, which says little of a loosely held atom.", "The carriers' medians are weighted by the heat that each mode carries, and that of the free path needn't be the product of the other two. These medians follow whichever modes still carry the heat, so more scattering can raise them.", "The carriers' speed along a direction is only its part that way, and the figures that name no direction are of the mean.", "Branches are counted from the lowest at each wavevector.", "The phonons' mesh has 675 wavevectors, and a listed mode's share of the heat is that of all its equivalent wavevectors together. The modes nearest Γ also stand for the longer waves that the mesh misses, so their shares, and those of the lowest frequencies, depend on the mesh.", "The grains' walls are taken to scatter every phonon. The values by axis within one grain include tunnelling.", "An element's sites are numbered in the order in which the structure lists them.", "Wavevectors q are in the reciprocal axes of the conventional cell.", "The values leave out spin–orbit coupling.", "The remaining notes are on the crystal's structure and ground state.", "Without spin–orbit coupling, a narrow gap in r²SCAN+rVV10 of a compound of Sb, Te, Hg or Tl can be too wide as well as too narrow.", "With spin–orbit coupling a gap in r²SCAN+rVV10 is usually too narrow, so it needn't be nearer the real one than the gap without."], "caution": "Some of these results are doubtful; see the notes after them.", "structure": {"cell": {"a": 3.412, "c": 27.419}, "sites": [["W", "2d", "1/3", "2/3", 0.1181], ["W", "2d", "1/3", "2/3", 0.632], ["Te", "2d", "1/3", "2/3", 0.3005], ["Te", "2d", "1/3", "2/3", 0.4355], ["Se", "2d", "1/3", "2/3", 0.8225], ["Se", "2d", "1/3", "2/3", 0.9412]], "relaxed_in": "r²SCAN+rVV10", "starting_structure": "a calculated one from the Alexandria database"}, "values": {"conductivity_W_per_m_K": 25, "conductivity_by_axis_W_per_m_K": {"a": 38, "b": 38, "c": 1.2}, "isotopically_pure_conductivity_W_per_m_K": 27, "conductivity_in_100_nm_grains_W_per_m_K": 11, "conductivity_by_axis_within_one_100_nm_grain_W_per_m_K": {"a": 17, "b": 17, "c": 0.35}, "frequency_below_which_heat_is_carried_in_100_nm_grains_cm-1": {"50%": 73, "90%": 111}, "percent_of_heat_by_the_lowest_three_branches_in_100_nm_grains": 23, "lattice_thermal_diffusivity_mm2_per_s": 15, "isochoric_heat_capacity_MJ_per_m3_K": 1.69, "heat_carriers": {"median_free_path_nm": 120, "median_speed_km_per_s": 2.3, "median_lifetime_ps": 48, "percent_of_heat_capacity_that_carries_half_the_heat": 3.5}, "heat_carriers_along_the_best_direction": {"median_speed_km_per_s": 1.9, "median_lifetime_ps": 47, "percent_of_heat_capacity_that_carries_half_the_heat": 2.4}, "heat_carriers_along_the_worst_direction": {"median_speed_km_per_s": 1.3, "median_lifetime_ps": 200, "percent_of_heat_capacity_that_carries_half_the_heat": 0.03}, "frequency_below_which_heat_is_carried_cm-1": {"50%": 60, "90%": 98}, "percent_of_heat_by_frequency_cm-1": {"0 to 20": 3, "20 to 40": 27, "40 to 60": 18, "60 to 80": 27, "80 to 100": 16, "100 to 120": 5, "over 120": 3}, "percent_of_heat_by_branch": {"1": 8, "2": 7, "3": 8, "4": 7, "5": 6, "6": 5, "7 to 36": 59}, "modes_that_carry_the_most_heat": [{"branch": 8, "at": "q = (1/15, 0, 0)", "equivalent_wavevectors": 6, "frequency_cm-1": 32, "speed_km_per_s": 4.0, "lifetime_ps": 130, "percent_of_heat": 2.5}, {"branch": 8, "at": "q = (1/15, 0, 1/3)", "equivalent_wavevectors": 6, "frequency_cm-1": 33, "speed_km_per_s": 3.9, "lifetime_ps": 130, "percent_of_heat": 2.0}, {"branch": 8, "at": "q = (0, 1/15, 1/3)", "equivalent_wavevectors": 6, "frequency_cm-1": 33, "speed_km_per_s": 3.9, "lifetime_ps": 130, "percent_of_heat": 1.9}, {"branch": 12, "at": "q = (1/15, 1/15, 1/3)", "equivalent_wavevectors": 12, "frequency_cm-1": 57, "speed_km_per_s": 3.4, "lifetime_ps": 70, "percent_of_heat": 1.2}, {"branch": 9, "at": "q = (1/15, 1/15, 1/3)", "equivalent_wavevectors": 12, "frequency_cm-1": 53, "speed_km_per_s": 3.4, "lifetime_ps": 59, "percent_of_heat": 1.1}, {"branch": 2, "at": "q = (1/15, 0, 0)", "equivalent_wavevectors": 6, "frequency_cm-1": 21, "speed_km_per_s": 2.7, "lifetime_ps": 140, "percent_of_heat": 1.1}, {"branch": 11, "at": "q = (1/15, 1/15, 1/3)", "equivalent_wavevectors": 12, "frequency_cm-1": 56, "speed_km_per_s": 3.5, "lifetime_ps": 62, "percent_of_heat": 1.1}, {"branch": 1, "at": "q = (1/15, 0, 0)", "equivalent_wavevectors": 6, "frequency_cm-1": 13, "speed_km_per_s": 1.8, "lifetime_ps": 180, "percent_of_heat": 1.1}], "heat_capacity_weighted_anharmonic_linewidth_percent_of_frequency": 0.27, "cubic_forces_at_classical_thermal_displacements_percent_of_harmonic": 13, "four_phonon_percent_of_heat_carrying_phonons_scattering": 3, "tunnelling_percent_of_conductivity": 0}, "ground_state": {"method": "r²SCAN+rVV10", "program": "dft", "energy_above_hull_meV_per_atom": 50, "magnetic_order": "none"}, "notes_on_the_results": {"notes": ["The conductivity would be 4% higher without four-phonon scattering, and 13% lower in the relaxation-time approximation.", "Our own correction for the longest sound waves, which phono3py's mesh samples poorly, gives 5% of the conductivity.", "By the fitted force constants, the lowest optical mode at Γ is 15 cm⁻¹, moving the atoms mostly perpendicular to c, with 48% of its kinetic energy on W (27% on W1 and 21% on W2), 29% on Te (15% on Te1 and 14% on Te2) and 23% on Se (12% on Se1 and 11% on Se2); and the lowest mode of the waves that double the cell, at A, is 7 cm⁻¹, moving the atoms mostly perpendicular to c, with 50% of its kinetic energy on Te (25% on Te2 and 25% on Te1) and 43% on W (36% on W2). Under 40 cm⁻¹ the fit can be off by tens of cm⁻¹, and can hide a weak instability. A mode can be low because its atoms are heavy, so these shares needn't show which atom is held most loosely.", "In its harmonic spectrum, by frozen waves, a mode at Γ or on the zone's boundary is too soft, beside the calculation's noise, to be sure of its frequency or that it's real.", "The remaining notes are on the crystal's structure and ground state.", "Another structure of this formula, one from Alexandria in space group C2/m, lies 34 meV per atom below the crystal."]}, "run_times": {"this_property": ["Drawing of randomly displaced supercells: 1 s on 4 vCPUs (AMD EPYC).", "r²SCAN+rVV10 single point, 94 runs: from 7 s (36 atoms, 9 k-points) to 64 s (60 atoms, 10 k-points) on 16 vCPUs, summing to 37 min.", "r²SCAN DFPT permittivity and Born charges with their ground state (12 atoms, 144 k-points, further k-points of its own for the field's response): 57 s on 16 vCPUs (Intel Xeon).", "phono3py and FourPhonon, phonon Boltzmann transport with three-phonon scattering and randomly sampled four-phonon processes, after a fit of force constants to given forces (12 atoms, 675 three-phonon q-points): 3.9 min on 16 vCPUs (Intel Xeon).", "Together these used 11 vCPU-hours."]}}